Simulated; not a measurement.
{"formula": "BaMg2In3", "space_group": "Cmcm", "property": "plasma frequency and Fermi velocity", "method": {"name": "r²SCAN", "program": "The DFT code and BoltzTraP2 26.3.1", "known_error": "In our tests on 28 metals, its plasma frequencies missed the measured ones by 13% in the median and were mostly too high, most of all in the magnets Fe and FeSn, at 1.7 and 2.6 times the measured."}, "notes": ["BoltzTraP2 interpolated the bands from 5096 irreducible k-points. The sums over the Fermi surface are at 300 K, without spin–orbit coupling. The plasma frequency is Drude's, unscreened. All electrons are taken to have one mean free path λ, which isn't calculated. Correlations that make electrons heavier are left out."], "structure": {"cell": {"a": 11.922, "b": 9.545, "c": 6.087}, "sites": [["Ba", "4c", 0, 0.1739, 0.25], ["Mg", "8e", 0.2835, 0, 0], ["In", "4c", 0, 0.5543, 0.25], ["In", "8g", 0.1826, 0.7743, 0.25]], "relaxed_in": "r²SCAN", "starting_structure": "a calculated one from the Alexandria database"}, "values": {"plasma_frequency_eV": 3.71, "rms_fermi_velocity_1e5_m_per_s": 5.24, "resistivity_times_mean_free_path_1e-16_ohm_m2": 20.6, "lowest_plasma_frequency_eV": 3.0, "highest_plasma_frequency_eV": 4.82, "resistivity_times_mean_free_path_along_best_axis_1e-16_ohm_m2": 13.4, "resistivity_times_mean_free_path_along_worst_axis_1e-16_ohm_m2": 29.1}, "ground_state": {"method": "r²SCAN", "program": "dft", "energy_above_hull_meV_per_atom": 91, "magnetic_order": "none"}, "notes_on_the_results": {"notes": ["The plasma frequency is 4.82 eV along c, 3.01 along a and 3.00 along b, with a root mean square of 3.71. On their own k-mesh, these sums have 0.55 states per eV and atom at the Fermi level.", "The resistivity times λ is 13.4 × 10⁻¹⁶ Ω m² along c, 27.1 along a and 29.1 along b, with a harmonic mean of 20.6."]}, "run_times": {"this_property": ["r²SCAN single point with band energies, 13 runs (12 atoms, 128 k-points): from 13 s (bands at 45 k-points) to 90 s (bands at 1,879 k-points) on 16 vCPUs (AMD EPYC), summing to 8.8 min.", "BoltzTraP2, band interpolation and Boltzmann transport, 5 runs (12 atoms, 6 bands): from 4 s (45 irreducible k-points) to 21 s (1,879 irreducible k-points) on 4 vCPUs (AMD EPYC), summing to 46 s.", "BoltzTraP2, band interpolation and Boltzmann transport (12 atoms, 6 bands, 5,096 irreducible k-points): 75 s on 32 vCPUs (AMD EPYC).", "Together these used 3.1 vCPU-hours."]}}